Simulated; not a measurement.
{"formula": "V3FeAs4", "space_group": "Pm", "property": "relaxed structure and formation energy", "method": {"name": "r²SCAN", "program": "dft", "known_error": "On magnetic metals in our tests, it missed measured formation enthalpies by 0.08 eV per atom and volumes by 2% on average. Its competing phases and elements may have used any of our builds. Put on one zero, their energies agreed within 0.13 meV per atom in nine of ten, but about one magnetic run in fifty ended in another state."}, "notes": ["A learned potential took the relaxation's first steps, and DFT finished it. No distortion of lower symmetry was looked for, except any that an order of spins or orbitals brings, so the crystal may be unstable against one.", "The hull is built from a list of measured and predicted phases of these elements, in the same method. Most of those were relaxed by a learned potential and then loosely by DFT, which in a few left the potential's cell as it was.", "In our tests the cohesive energies of 22 transition metals missed by 0.4 eV per atom on average, and a compound carries its elements' errors in proportion.", "The states at the Fermi level are averaged over about 0.1 eV.", "A label such as V1 counts that element's sites, in the structure's order.", "The formation energy is relative to bcc V, ferromagnetic bcc Fe and black As (not its usual form).", "Our list of phases has no other structure of this formula, so none was compared.", "r²SCAN puts the magnetic metals Cr, Fe and Co too low in energy beside many of their compounds, so one that has been made can seem unstable, most of all where that element is among its competing phases. In our tests, the formation energies of CoSb, Co₂P, Zr₂Co, HfCo₂, FeGe, FeSi and Cr₃Si lay about 0.1 to 0.2 eV per atom above measured ones, but those of Pt's alloys with Cr or Fe (CrPt₃, FePt, FePt₃ and Fe₃Pt) lay about as far below.", "r²SCAN can give a metal moments that are too large, or that the real one lacks, and can choose the wrong order.", "r²SCAN's large moments on V made several metals' volumes over 5% too large in our tests."], "caution": "Some of these results are doubtful; see the notes after them.", "structure": {"cell": {"a": 5.72, "b": 3.493, "c": 6.386, "beta": 90.27}, "sites": [["V", "1a", 0, 0, 0], ["V", "1a", 0.5021, 0, 0.0697], ["V", "1b", 0.5083, 0.5, 0.4928], ["Fe", "1b", 0.0098, 0.5, 0.5744], ["As", "1a", 0.2814, 0, 0.7002], ["As", "1a", 0.8, 0, 0.3624], ["As", "1b", 0.2152, 0.5, 0.2107], ["As", "1b", 0.7175, 0.5, 0.8531]], "relaxed_in": "r²SCAN", "before_relaxation": {"source": "a calculated one from the Open Quantum Materials Database", "space_group": "Pm", "cell": {"a": 5.722, "b": 3.354, "c": 6.249, "beta": 90.53}, "sites": [["V", "1a", 0, 0, 0], ["V", "1a", 0.4947, 0, 0.1171], ["V", "1b", 0.5104, 0.5, 0.4942], ["Fe", "1b", 0.0021, 0.5, 0.6193], ["As", "1a", 0.2962, 0, 0.7234], ["As", "1a", 0.8133, 0, 0.382], ["As", "1b", 0.1944, 0.5, 0.2356], ["As", "1b", 0.6968, 0.5, 0.8795]]}}, "values": {"formation_energy_eV_per_atom": -0.482, "energy_above_hull_meV_per_atom": 38, "cohesive_energy_eV_per_atom": 4.25, "band_gap_eV": 0.0, "states_at_fermi_level_per_eV_per_atom": 0.34, "unenhanced_sommerfeld_coefficient_mJ_per_K2_per_mol_of_atoms": 0.79, "density_g_per_cm3": 6.61, "volume_Å3_per_atom": 15.95, "magnetic_order": "antiferromagnetic", "kind_of_order_is_decided_in_this_method": true, "net_moment_μB_per_formula_unit": 0.0, "dimensions_of_bonding": 3, "is_polar": true, "nearest_neighbours_Å": {"Fe–As": 2.45, "V–As": 2.46}, "neighbours": {"V1": "6 As at 2.51 to 2.59 Å and 2 V at 2.88 and 2.90 Å [VAs₆ octahedron, angles 75 to 97°]", "V2": "6 As at 2.52 to 2.67 Å and 4 V (1 at 2.88, 1 at 2.90 and 2 at 3.22 Å) [VAs₆ octahedron, angles 75 to 100°]", "V3": "6 As at 2.46 to 2.59 Å, 2 Fe at 2.90 and 2.91 Å and 2 V at 3.22 Å [VAs₆ octahedron, angles 77 to 102°]", "Fe": "6 As at 2.45 to 2.61 Å and 2 V at 2.90 and 2.91 Å [FeAs₆ octahedron, angles 75 to 101°]", "As1 and As2": "2 Fe at 2.47 to 2.51 Å and 4 V at 2.51 to 2.67 Å", "As3": "5 V (1 at 2.46, 2 at 2.52 and 2 at 2.56 Å) and 1 Fe at 2.61 Å", "As4": "1 Fe at 2.45 Å and 5 V (4 at 2.55 and 1 at 2.59 Å)"}, "shortest_distances_of_other_pairs_Å": {"Fe–Fe": 3.49}, "lowest_mixture_of_other_formulas": [{"formula": "VAs", "space_group": "Cmcm", "share_of_atoms": 0.75, "formation_energy_eV_per_atom": -0.658, "structure_is_from": "the Materials Project"}, {"formula": "FeAs", "space_group": "Pnma", "share_of_atoms": 0.25, "formation_energy_eV_per_atom": -0.105, "structure_is_from": "the Materials Project"}], "energy_above_that_mixture_meV_per_atom": 38}, "notes_on_the_results": {"notes": ["Through its 6 As, V1 shares faces with 2 V, edges with 2 V and 4 Fe, and corners with 12 V (V–As–V 125 to 137°). Through its 6 As, V2 shares faces with 2 V, edges with 6 V, and corners with 4 V (V–As–V 125 to 127°) and 8 Fe. Through its 6 As, V3 shares faces with 2 Fe, edges with 6 V, and corners with 8 V (V–As–V 126 to 137°) and 4 Fe. Through its 6 As, Fe shares faces with 2 V, edges with 4 V and 2 Fe, and corners with 12 V.", "In its magnetic order, a distortion strains the crystal by up to 0.3% and shifts atoms by up to 0.03 Å, which is averaged out in the structure that is given."]}, "run_times": {"relaxation_and_ground_state": ["The learned potential PET-OMat, first guess at the structure, which DFT may not use (8 atoms): 8 s on 4 vCPUs (AMD EPYC).", "r²SCAN single point (8 atoms, 80 k-points, spin-polarised): 4.0 min on 4 vCPUs (AMD EPYC).", "r²SCAN relaxation, 8 runs (spin-polarised): from 30 s (8 atoms, 288 k-points, 7 steps) to 2.0 min (16 atoms, 160 k-points, 7 steps) on 16 vCPUs (AMD EPYC), summing to 8.8 min.", "r²SCAN single point (8 atoms, 336 k-points, light settings): 23 s on 4 vCPUs (Intel Xeon).", "r²SCAN single point, 51 runs (spin-polarised): from 11 s (8 atoms, 336 k-points, light settings) to 2.3 min (16 atoms, 360 k-points) on 16 vCPUs (AMD EPYC), summing to 20 min.", "r²SCAN single point with band energies (16 atoms, 360 k-points, bands at 454 k-points, spin-polarised): 3.0 min on 16 vCPUs (AMD EPYC).", "Together these used 8.9 vCPU-hours."]}}